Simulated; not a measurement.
{"formula": "RbV4Cl11", "space_group": "Pmma", "property": "magnetic ground state among collinear orders", "method": {"name": "r²SCAN+U+rVV10 (U = 1 eV on V)", "program": "dft", "known_error": "On oxides and halides with a U in our tests, it told rightly whether a magnet has a net moment or is an antiferromagnet in 158 of 184, missed measured ordered moments by 0.3 μB on average, and gave an order to 10 of 11 that really have none. Its competing phases and elements may have used any of our builds. Put on one zero, their energies agreed within 0.13 meV per atom in nine of ten, but about one magnetic run in fifty ended in another state."}, "notes": ["The moments are spins alone, and a site's is that within a sphere whose radius is about 0.4 of its atom's shortest bond.", "A label such as V1 counts that element's sites, in the structure's order.", "The polarisation is averaged over about 0.1 eV."], "caution": "Some of these results are doubtful; see the notes after them.", "structure": {"cell": {"a": 17.302, "b": 7.13, "c": 6.077}, "sites": [["Rb", "2e", 0.25, 0, 0.4974], ["V", "4g", 0, 0.2416, 0], ["V", "4j", 0.1669, 0.5, 0.1644], ["Cl", "2f", 0.25, 0.5, 0.4819], ["Cl", "4i", 0.0755, 0, 0.8302], ["Cl", "4j", 0.08, 0.5, 0.8417], ["Cl", "4k", 0.25, 0.2625, 1.0055], ["Cl", "8l", 0.0853, 0.2586, 0.3147]], "relaxed_in": "r²SCAN+U+rVV10 (U = 1 eV on V)", "starting_structure": "a guess, made by putting other elements into another crystal's structure, and relaxing or resizing it with learned potentials"}, "values": {"magnetic_order": "ferromagnetic", "kind_of_order_is_decided_in_this_method": false, "net_moment_μB_per_formula_unit": 10.0, "magnetisation_T": 0.31, "site_moments_μB": {"V1": 2.14, "V2": 2.1}, "spin_polarisation_at_fermi_level_percent": 100, "whole_band_gap_of_the_insulating_spin_eV": 4.16, "list_of_orders": [{"order": "parallel spins", "energy_meV_per_magnetic_atom": 0}, {"order": "spins opposed in none of the V2–V2 pairs at 2.87 Å, none of the V1–V2 pairs at 3.57 Å, all of the V1–V1 pairs at 6.08 Å and none of the V2–V2 pairs at 6.11 Å", "energy_meV_per_magnetic_atom": 0.4}, {"order": "spins opposed in none of the V2–V2 pairs at 2.87 Å, half of the V1–V2 pairs at 3.57 Å, none of the V1–V1 pairs at 6.08 Å and all of the V2–V2 pairs at 6.11 Å", "energy_meV_per_magnetic_atom": 1.2}, {"order": "spins opposed in all of the V2–V2 pairs at 2.87 Å, none of the V1–V2 pairs at 3.57 Å, none of the V1–V1 pairs at 6.08 Å and none of the V2–V2 pairs at 6.11 Å", "energy_meV_per_magnetic_atom": 51}]}, "ground_state": {"method": "r²SCAN+U+rVV10", "program": "dft", "energy_above_hull_meV_per_atom": 0}, "notes_on_the_results": {"notes": ["By their coarse meshes of k-points, the list's energies can be several meV off.", "The magnetic order is undecided, since the lowest states are too close to rank with confidence. One of them has opposed spins and no net moment, and the values are for another.", "This is the lowest state found from 53 collinear starts. The list's distances and energies, per V, are from rougher runs with fewer k-points, on the structure relaxed from parallel spins. With the full k-points, and relaxed only where that promised a gain, the best other state lies 0.4 meV per V higher. The list leaves out further states, from +1.3 up.", "The electrons with a U may settle in several states, and this is the lowest that a search found in this cell.", "It is a half-metal, with its gap in the minority spin.", "The crystal comes out as a metal with its U, which suits insulators: a U favours moments, and an order of charges or orbitals that would open a gap can be missed."]}}